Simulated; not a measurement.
{"formula": "CeMoO4Cl", "space_group": "Pc", "property": "Bader charges", "method": {"name": "r²SCAN+U (U = 1 eV on Ce and 2.7 eV on Mo), with Bader's analysis of the density", "program": "our DFT code", "known_error": "In our tests on over 100 crystals, our DFT code's and VASP's mean charges of an element differed by 0.01 e in the median, and by about 0.3 e at most, in perchlorates, where our DFT code's match a calculation with all the electrons."}, "notes": ["Sites are numbered by element in the order of the structure's list, and are given only where an element's atoms differ by 0.05 e or more.", "A Bader charge is not an oxidation state: in a salt it's usually smaller, and in an alloy it also counts how the atoms share the space.", "Our own script averages the atoms' charges, and gives any maximum of the density on a bond between two like atoms of a non-metal or metalloid to those atoms.", "The remaining notes are on the crystal's structure and ground state.", "In our tests on UO₂, CeO₂ and CeF₃, the gap in r²SCAN+U was about 1 to 3 eV too narrow (against the measured gaps in Chen and Kaltsoyannis, J. Phys. Chem. C 126, 11426, 2022; Lukens et al., Chemical Science, 2023; and Itoh et al., Journal of Luminescence, 2009).", "r²SCAN+U can choose the wrong magnetic order, or give one to a crystal that really has none."], "caution": "The crystal's structure or ground state is in some doubt; see the notes after the results.", "structure": {"cell": {"a": 9.585, "b": 5.846, "c": 7.906, "beta": 90.02}, "sites": [["Ce", "2a", 0, 0.053, 0], ["Ce", "2a", 0.419, 0.4463, 0.2489], ["Mo", "2a", 0.5666, 0.0019, 0.0325], ["Mo", "2a", 0.8526, 0.494, 0.7816], ["O", "2a", 0.4745, 0.2686, 0.5256], ["O", "2a", 0.4811, 0.2619, 0.9672], ["O", "2a", 0.5534, 0.0662, 0.2518], ["O", "2a", 0.6733, 0.5079, 0.2438], ["O", "2a", 0.7459, 0.016, 0.4973], ["O", "2a", 0.8649, 0.4318, 0.0013], ["O", "2a", 0.9391, 0.2311, 0.2757], ["O", "2a", 0.9441, 0.2388, 0.7177], ["Cl", "2a", 0.1876, 0.4852, 0.9961], ["Cl", "2a", 0.2316, 0.0113, 0.2487]], "relaxed_in": "r²SCAN+U (U = 1 eV on Ce and 2.7 eV on Mo)", "starting_structure": "a measured one from the Crystallography Open Database"}, "values": {"mean_charges_e": {"Ce": 2.25, "Mo": 2.84, "O": -1.08, "Cl": -0.75}, "charges_of_unlike_sites_e": {"O1": -1.13, "O2": -1.11, "O3": -1.09, "O4": -1.01, "O5": -1.01, "O6": -1.09, "O7": -1.12, "O8": -1.11}, "mean_basin_volumes_Å3": {"Ce": 17.7, "Mo": 9.8, "O": 14.0, "Cl": 27.3}}, "ground_state": {"method": "r²SCAN+U", "program": "our DFT code", "energy_above_hull_meV_per_atom": 0, "magnetic_order": "ferromagnetic", "kind_of_order_is_decided_in_this_method": false}, "notes_on_the_results": {"notes": ["The remaining notes are on the crystal's structure and ground state.", "The magnetic order is undecided, since the lowest states are too close to rank with confidence."]}, "run_times": {"this_property": ["Our DFT code, r²SCAN+U single point with Bader charges (28 atoms, 90 k-points, spin-polarised): 5.9 min on 16 vCPUs (Intel Xeon)."]}}